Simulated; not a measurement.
{"formula": "Ta3S4", "space_group": "C2/m", "property": "plasma frequency and Fermi velocity", "method": {"name": "r²SCAN", "program": "The DFT code and BoltzTraP2 26.3.1", "known_error": "In our tests on 28 metals, its plasma frequencies missed the measured ones by 13% in the median and were mostly too high, most of all in the magnets Fe and FeSn, at 1.7 and 2.6 times the measured."}, "notes": ["BoltzTraP2 interpolated the bands from 3368 irreducible k-points. The sums over the Fermi surface are at 300 K, without spin–orbit coupling, averaged over magnetic domains. The plasma frequency is Drude's, unscreened. All electrons are taken to have one mean free path λ, which isn't calculated. Correlations that make electrons heavier are left out.", "These are the figures of the magnetic order that is given, and can change much with that order.", "The remaining notes are on the crystal's structure and ground state.", "The magnetic orders were compared without spin–orbit coupling, which is strong on Ta, and can change which is lowest."], "caution": "The crystal's structure or ground state is in some doubt; see the notes after the results.", "structure": {"cell": {"a": 13.498, "b": 3.268, "c": 6.051, "beta": 113.87}, "sites": [["Ta", "2a", 0, 0, 0], ["Ta", "4i", 0.2586, 0, 0.3195], ["S", "4i", 0.1053, 0, 0.4416], ["S", "4i", 0.3622, 0, 0.0263]], "relaxed_in": "r²SCAN", "starting_structure": "a calculated one from the Alexandria database"}, "values": {"plasma_frequency_eV": 2.45, "rms_fermi_velocity_1e5_m_per_s": 3.1, "resistivity_times_mean_free_path_1e-16_ohm_m2": 27.5, "lowest_plasma_frequency_eV": 1.54, "highest_plasma_frequency_eV": 3.32, "resistivity_times_mean_free_path_along_best_axis_1e-16_ohm_m2": 15.6, "resistivity_times_mean_free_path_along_worst_axis_1e-16_ohm_m2": 59.1}, "ground_state": {"method": "r²SCAN", "program": "dft", "energy_above_hull_meV_per_atom": 85, "magnetic_order": "antiferromagnetic"}, "notes_on_the_results": {"notes": ["The plasma frequency is 3.32 eV along b, 2.16 at 27° from the normal to the ab plane and 1.54 at 7° from [10−1], with a root mean square of 2.45. On their own k-mesh, these sums have 0.42 states per eV and atom at the Fermi level.", "The resistivity times λ is 15.6 × 10⁻¹⁶ Ω m² along b, 35.7 at 25° from the normal to the ab plane and 59.1 at 6° from [10−1], with a harmonic mean of 27.5.", "The remaining notes are on the crystal's structure and ground state.", "Another structure of this formula, one built by analogy with a form of Nb₃S₄, in space group P6_3/m, lies 62 meV per atom below the crystal.", "Only some starts reach its moments, and DFT often gives such a metal moments that the real one lacks, so this one's may not be real."]}, "run_times": {"this_property": ["r²SCAN single point with band energies, 11 runs (14 atoms, 400 k-points, spin-polarised): from 37 s (bands at 170 k-points) to 99 s (bands at 320 k-points) on 16 vCPUs (AMD EPYC), summing to 11 min.", "BoltzTraP2, band interpolation and Boltzmann transport, 3 runs (14 atoms, 10 bands): from 4 s (170 irreducible k-points) to 8 s (1,184 irreducible k-points) on 4 vCPUs (Intel Xeon), summing to 16 s.", "BoltzTraP2, band interpolation and Boltzmann transport (14 atoms, 10 bands, 3,368 irreducible k-points): 20 s on 32 vCPUs (AMD EPYC).", "Together these used 3.1 vCPU-hours."]}}